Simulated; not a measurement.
{"film": "amorphous In–Ga–Zn oxide (In:Ga:Zn = 1:4:1)", "defect": "one H in an oxygen vacancy", "method": "Plane-wave PAW DFT in VASP 6.6.1, with the potentials In_d, Ga_d_GW, Zn, O and H, at 450 eV, in a periodic amorphous cell of about 72 metal atoms, made self-consistent at the one k-point (¼, ¼, ¼). Each run begins with a rough one in PBEsol, which in a charged cell gives a BRMIX warning, as it starts from neutral atoms. Every run is a single point at a structure that r²SCAN relaxed in our DFT code, in a cell that a learned potential had quenched. A defect's structure is a minimum from a search about one site. It needn't be the lowest there, nor its charge the stable one. The cell has one defect for about 100 O, and a uniform background cancels any charge. Its O are matched to the perfect film's by the least movement, which also names any vacant site, and a distance from the defect is from the nearest of that site and its H. r²SCAN and LAK are meta-GGAs, and HSE06 is a screened hybrid. A quadrupole coupling, as NMR sees it, is C_Q = eQV_zz/h, where V_zz is the largest principal value in size of the electric field gradient at the nucleus, with the atoms at rest and no spin. η is that tensor's asymmetry, from 0 to 1, and near 1 the sign of C_Q means little. Q is 2.85783 for ²H, −25.58 for ¹⁷O, 772 for ¹¹⁵In, 107 for ⁷¹Ga and 122 for ⁶⁷Zn, in mb (Pyykkö, Mol. Phys. 116, 1328, 2018), the last good to 8%. The cores are frozen, so their polarisation is left out. The atoms described are any H, any hydroxyl's O, the nearest metal to any H on metal and, where electrons are trapped, the nearby metal or pair of metals whose spheres gain most s electrons in r²SCAN. Beside an H, those must also match the metals that hold the electrons in our DFT code. If that leaves no O or no metal, the most changed one is added, which is that within 4 Å whose 1s level the defect moves most, up or down. In, Ga and Zn count as bonded to O within 2.65, 2.35 and 2.5 Å, and to H within 2.45, 2.2 and 2.25, and H to O within 1.3.", "film's_making": "The film is modelled by 8 cubic, periodic and stoichiometric cells of 174 atoms, with no surface and no hydrogen of their own. A learned potential cooled each from a melt, at 10 K/ps from 1,900 to 700 K, at no pressure. r²SCAN relaxed the cells to zero pressure, though a cube keeps a shear stress of about 1 GPa, and aged them: it put a vacancy (neutral, and +2) or a proton at each O, or a hydride beside each metal atom, relaxed, undid that and relaxed again, and kept any form that was over 0.04 eV lower with no O–O or metal–metal bond. A wider search can still find lower ones. A sputtered or ALD film isn't made so, and its structure may differ.", "known_errors": "Against PySCF's r²SCAN with all electrons in 11 small molecules, the gradients at In, Ga and Zn were on average 10 to 12% too small with the usual potentials, and 2 to 4% with semicore ones, which free the next s and p shells. With either they were about 4% too small at O, and 3% too large at H. In four cells of amorphous InGaZnO₄, semicore potentials raised In's by 10%, Ga's by 9% and Zn's by 4%. No value here is corrected for that. In five defects' cells with the usual potentials, a cutoff of 600 eV or four k-points moved an element's in r²SCAN by under 1% on average. No larger cell was tried, and no second code has repeated a film.", "lab_check": "Against seven measured couplings of Zn, Ga and O in crystalline oxides and hydroxides, r²SCAN's median miss was 20%, which misses our bar of 15%, LAK's 20% and HSE06's 18%. r²SCAN's were 20 to 26% too small at three Ga, 43% at the one Zn, and up to 17% too large at three O. With semicore potentials, which we tried afterwards, its median miss was 18%. We found none at In or H, or in a film.", "series": "Quadrupole couplings: single H atoms in oxygen vacancies in amorphous In–Ga–Zn oxide (In:Ga:Zn = 1:4:1)", "cell": {"name": "cell 8, site 73, from a later search", "atoms_with_no_defect": "In12 Ga48 Zn12 O102", "side_Å": 12.8, "film's_density_g/cm³": 5.53}, "charge": "−1", "hydrogen_is": "H on metal", "metals_about_the_vacant_site_in_the_perfect_film": "InGa2", "atoms_within_4_Å_of_the_defect_or_described_below,_by_their_numbers_in_this_cell,_xyz_in_Å": "the vacant site: 0.01 -2.23 -1.33; H 173: 0.00 0.00 0.00; Ga 43: -1.31 -2.44 -1.13; Ga 32: 1.25 -0.92 -0.21; In 8: 1.06 -2.62 -2.81; O 114: 2.34 -2.48 -0.87; O 128: -2.05 -1.41 0.38; O 97: -1.87 1.04 -1.49; O 79: 1.57 -0.19 -2.08; O 115: 0.93 -2.11 1.32; In 4: -0.03 1.06 -2.56; O 131: 2.80 0.04 0.17; O 138: -2.58 -1.76 -2.34; O 100: -2.09 -4.22 -1.25; Ga 15: -2.88 0.10 -0.25; In 3: -1.08 -1.46 2.29; O 93: 1.35 2.14 1.51; O 142: -0.79 0.55 2.82; O 163: -0.67 -3.16 -4.16; Zn 65: 1.72 -4.00 0.52; O 137: 0.58 2.78 -1.52; Ga 41: 0.68 3.27 0.22; O 151: 0.14 -5.14 0.39; Ga 35: -1.87 -1.79 -4.13; O 80: 2.07 -4.52 -2.85; Ga 50: -0.88 -5.64 -1.01; O 167: -0.96 -0.21 -4.08; Ga 29: 0.72 1.52 3.16; Ga 23: 3.05 1.28 1.45; O 140: -3.28 1.39 1.01; Ga 56: 3.27 0.56 -1.68; O 139: 2.22 -1.67 -4.29; O 117: 2.21 0.24 3.04; Ga 31: 1.91 -1.62 2.82; Zn 68: -2.13 2.00 2.44; O 156: -0.30 -5.94 -2.75", "about_this_form": ["Its H is bonded as at charge +1, and metals nearby trap the two further electrons. Except in Ga-rich films with no In, such forms nearly always lie over their site's form at +1 in HSE06, even with the Fermi level at the conduction edge."], "nuclei": [{"nucleus": "²H of atom 173", "is": "an H on metal", "neighbours_(and_how_many_O_each_metal_has)": "Ga at 1.57 Å (4 O); nearest O at 2.52 and 2.61 Å", "C_Q_MHz": {"r²SCAN": 0.07, "LAK": 0.072, "HSE06": 0.07}, "η": {"r²SCAN": 0.12, "LAK": 0.12, "HSE06": 0.12}}, {"nucleus": "¹⁷O of atom 128", "is": "the most changed O within 4 Å", "neighbours_(and_how_many_O_each_metal_has)": "Ga at 1.84 Å (4 O), Ga at 1.97 Å (3 O), In at 2.14 Å (6 O)", "from_the_defect_Å": 2.52, "in_the_perfect_film": "Ga at 1.84 Å (4 O), Ga at 1.87 Å (4 O), In at 2.14 Å (6 O)", "moved_from_there_Å": 0.22, "in_the_perfect_film_in_r²SCAN": {"C_Q_MHz": 5.29, "η": 0.33}, "C_Q_MHz": {"r²SCAN": 5.58, "LAK": 5.29, "HSE06": 5.76}, "η": {"r²SCAN": 0.27, "LAK": 0.3, "HSE06": 0.23}}, {"nucleus": "⁷¹Ga of atom 32", "is": "the nearest metal to an H on metal", "neighbours": "O at 1.86, 1.96, 2.01 and 2.03 Å; H at 1.57 Å; nearest metal Ga at 2.90 Å", "from_the_defect_Å": 1.57, "in_the_perfect_film": "O at 1.85, 1.89, 1.90, 1.91 and 1.97 Å; nearest metal Ga at 2.88 Å", "moved_from_there_Å": 0.35, "in_the_perfect_film_in_r²SCAN": {"C_Q_MHz": 19.7, "η": 0.03}, "C_Q_MHz": {"r²SCAN": -26.7, "LAK": -26.7, "HSE06": -27.3}, "η": {"r²SCAN": 0.72, "LAK": 0.72, "HSE06": 0.71}}, {"nucleus": "⁷¹Ga of atom 43", "is": "a metal with a share of the trapped electrons", "neighbours": "O at 1.88, 1.95 and 1.97 Å; nearest metal In at 2.91 Å", "from_the_defect_Å": 1.35, "in_the_perfect_film": "O at 1.81, 1.86, 1.87 and 1.88 Å; nearest metal Ga at 3.01 Å", "moved_from_there_Å": 0.52, "s_electrons_gained_in_r²SCAN": 0.14, "in_the_perfect_film_in_r²SCAN": {"C_Q_MHz": 16.5, "η": 0.41}, "C_Q_MHz": {"r²SCAN": -21.1, "LAK": -22.8, "HSE06": -21.5}, "η": {"r²SCAN": 0.48, "LAK": 0.43, "HSE06": 0.47}}, {"nucleus": "¹¹⁵In of atom 8", "is": "a metal with a share of the trapped electrons", "neighbours": "O at 2.10, 2.14, 2.25, 2.34 and 2.59 Å; nearest metal Ga at 2.91 Å", "from_the_defect_Å": 1.86, "in_the_perfect_film": "O at 2.04, 2.09, 2.12 and 2.14 Å; nearest metal Ga at 3.08 Å", "moved_from_there_Å": 0.27, "s_electrons_gained_in_r²SCAN": 0.05, "in_the_perfect_film_in_r²SCAN": {"C_Q_MHz": -208, "η": 0.85}, "C_Q_MHz": {"r²SCAN": -182, "LAK": -191, "HSE06": -195}, "η": {"r²SCAN": 0.54, "LAK": 0.49, "HSE06": 0.5}}], "other_atoms_within_4_Å": {"columns": "the atom (and its neighbours), its distance from the defect in Å, C_Q in MHz in the perfect film in r²SCAN, the same here in r²SCAN, LAK and HSE06, and η here in r²SCAN", "rows": ["O 114 (InGa2Zn, was Ga2Zn) 2.39 3.81 -3.99 -3.85 -4.09 0.21", "O 97 (InGa2) 2.61 6.36 6.23 5.81 6.44 0.56", "O 79 (In2Ga2, was InGa2) 2.62 3.62 3.95 3.75 4.05 0.84", "O 115 (InGa2Zn, was InGa2) 2.65 3.75 -1.69 -1.62 -1.75 0.41", "In 4 (6 O) 2.77 161 169 168 175 0.41", "O 131 (Ga3) 2.81 4.89 4.22 3.94 4.38 0.58", "O 138 (Ga3) 2.82 4.82 4.77 4.52 4.91 0.77", "O 100 (Ga3) 2.89 5.99 5.63 5.34 5.81 0.41", "Ga 15 (4 O) 2.89 13.0 15.5 15.5 16.0 0.69", "In 3 (6 O) 2.92 -121 234 233 245 0.85", "O 93 (Ga3) 2.95 5.77 6.15 5.80 6.31 0.28", "O 142 (InGaZn, was InGa2Zn) 2.98 -3.66 -4.73 -4.52 -4.94 0.90", "O 163 (InGaZn) 3.05 5.41 5.07 4.79 5.19 0.37", "Zn 65 (5 O, was 4 O) 3.08 -23.9 15.5 15.8 15.6 0.78", "O 137 (In2Ga) 3.22 5.10 4.99 4.56 5.26 0.46", "Ga 41 (4 O) 3.34 -17.1 -15.9 -15.9 -16.7 0.85", "O 151 (InGaZn) 3.38 5.19 5.30 4.92 5.47 0.90", "Ga 35 (4 O) 3.40 20.3 22.4 22.8 23.3 0.29", "O 80 (InGa2) 3.43 5.57 5.28 4.88 5.53 0.59", "Ga 50 (4 O) 3.54 -18.8 -18.3 -18.4 -19.5 0.42", "O 167 (InGa2) 3.55 5.20 5.40 5.08 5.60 0.19", "Ga 29 (5 O) 3.58 -23.9 -27.2 -27.5 -28.4 0.68", "Ga 23 (5 O) 3.61 22.1 25.5 25.6 26.1 0.12", "O 140 (InGaZn) 3.70 5.65 5.47 5.00 5.71 0.37", "Ga 56 (5 O) 3.72 9.1 10.6 11.0 11.3 0.56", "O 139 (InGaZn) 3.74 5.25 5.55 5.28 5.74 0.51", "O 117 (InGa3) 3.76 -2.11 -2.30 -2.21 -2.36 0.17", "Ga 31 (4 O) 3.77 -17.5 -19.0 -19.0 -19.8 0.92", "Zn 68 (4 O, was 5 O) 3.80 -19.8 -17.7 -18.0 -18.3 0.54", "O 156 (Ga2Zn) 3.99 5.62 5.54 5.26 5.67 0.73"]}, "run_times": ["r²SCAN ground state, with core levels and field gradients, in VASP, 2 runs (174 atoms): 799 to 853 s each on 16 vCPUs (AMD EPYC, Intel Xeon).", "LAK ground state, with core levels and field gradients, in VASP (174 atoms): 1,139 s on 16 vCPUs (AMD EPYC).", "HSE06 ground state, with core levels and field gradients, in VASP (174 atoms): 3,404 s on 16 vCPUs (AMD EPYC)."]}